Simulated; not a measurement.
{"formula": "In4GeSe4", "space_group": "Pa-3", "property": "band gap under pressure", "method": {"name": "r²SCAN+rVV10, from cells of slightly less and more volume with the shape and atoms relaxed, at 0 K", "program": "dft", "known_error": "In our tests of r²SCAN on nine mostly stiff crystals without moments, the gap's dE/d ln V was on average 1.0 eV from the measured one and its dE/dP 7 meV per GPa, though a soft crystal's error per GPa can be many times that."}, "notes": ["The remaining notes are on the crystal's structure and ground state.", "The gap in r²SCAN+rVV10 is typically 20 to 30% too narrow, by our tests."], "values": {"gap_slope_with_pressure_meV_per_GPa": 57.2, "gap_slope_with_log_volume_eV": -1.9, "least_direct_gap_slope_with_log_volume_eV": -1.9, "hydrostatic_bulk_modulus_GPa": 33.2}, "structure": {"cell": {"a": 12.564}, "sites": [["In", "8c", 0.2207, 0.2207, 0.2207], ["In", "24d", 0.0403, 0.5604, 0.7216], ["Ge", "8c", 0.0997, 0.0997, 0.0997], ["Se", "8c", 0.4252, 0.4252, 0.4252], ["Se", "24d", 0.073, 0.7389, 0.1692]], "relaxed_in": "r²SCAN+rVV10", "starting_structure": "a calculated one from the Materials Project"}, "ground_state": {"method": "r²SCAN+rVV10", "program": "dft", "energy_above_hull_meV_per_atom": 6, "band_gap_eV": 1.16, "magnetic_order": "none"}, "notes_on_the_results": {"notes": ["With 2% less and more volume (steps of 0.02 in ln V), and the shape and atoms relaxed, the pressure changes by +0.70 and −0.63 GPa, which is a bulk modulus of 33.2 GPa.", "The r²SCAN+rVV10 gap changes by +37 meV when squeezed and by −39 meV when stretched, so dE/d ln V is −1.90 eV and dE/dP is 57.2 meV per GPa.", "The gap stays direct, so the least direct gap has nearly the same slope."]}, "run_times": {"this_property": ["r²SCAN+rVV10 relaxation in a fixed cell, 3 runs (72 atoms, 3×3×3 k-mesh): from 48 s to 2.1 min (both of those: 5 steps) on 16 vCPUs, summing to 4.2 min.", "r²SCAN+rVV10 single point with band energies, 3 runs (72 atoms, 2×2×2 k-mesh, bands at 24 k-points): 1.9 to 3.2 min each on 16 vCPUs (Intel Xeon), summing to 7.1 min.", "Together these used 3.0 vCPU-hours."]}}